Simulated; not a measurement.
{"series": "A molecule breaks one of a surface atom's bonds (the proton's relay: none; the surface: Ge(111), with one H on each top Ge atom; the site: 1; the bond: to *Ge (a back bond); the atom's end groups: HF₂; the atom's bonds to the solid: 1; the added atom: Ge)", "what_changes": "the etchant", "about": "These values are gathered from the members' own records, and the series may have further members that aren't given here. A pair of members is compared in the methods that have both. The methods disagree on it if two put it in opposite orders, each by more than any stated margin, and it's otherwise too close to tell if one is within that margin. Signs are counted likewise. A percentage is null where the mean size is within the margin. Agreement between methods doesn't show that they're right.", "quantities": [{"quantity": "the barrier from the lowest earlier minimum on the surface to the saddle, in eV", "methods_and_checks": ["Plane-wave PAW DFT on slabs in VASP 6.6.1, with no zero-point terms. A learned potential proposed the structures, r²SCAN+rVV10 converged them, and any other method is a single point on those. Where 17 saddles from the same search were set against experiments, mostly for small molecules on silicon and metals, r²SCAN+rVV10's energy from the gas was off by 0.38 eV on average (70% of their mean size), and too low in 16. Against seven measured activation energies of eliminations from silanes, halodisilanes and germanes in the gas, r²SCAN+rVV10 with zero-point terms was off by 0.18 eV on average (8%), and missed our mark on the changes between like reactions (0.28 eV off, or about 100% of their mean size). On those molecules ωB97M-V (7%) and CCSD(T) (5%) met our marks. The highest step of one atom's removal didn't predict the measured activation energies of eight whole etches of Si and SiO₂, and missed our mark. Three of those, all by halogens or their atoms, had a stage for which no path to a stable product was found, and the other five were off by 0.8 eV on average (about 80%). These checks, and any counts of repeated searches, are from calculations in our DFT code, another code. The quickest 26 of 28 steps that were searched afresh in both codes had the same sort of outcome, though in one a search found only a part of the path. Their r²SCAN+rVV10 barriers and other energies differed by a mean 0.018 eV (under 2%), and by at most 0.05 eV but for two reaction energies (0.13 and 0.28 eV), whose searches probably found different products. The other 2 weren't compared. RPBE has no dispersion term, so can put a state that dispersion binds, as it does a large adsorbed molecule, far too high. The methods' agreement is therefore also counted without it. A value “on a cluster” is a hybrid's on the slab, corrected to the named method on a cluster that is cut from it, and so isn't independent of that hybrid's."], "members": [{"member": "HCl", "r²SCAN+rVV10": 1.53, "HSE06-D3(BJ)": 1.7, "rev-vdW-DF2": 1.5, "RPBE": 1.81, "ωB97M-V on a cluster": 1.88}, {"member": "HF", "r²SCAN+rVV10": 1.77, "HSE06-D3(BJ)": 2.01, "rev-vdW-DF2": 1.74, "RPBE": 1.93, "ωB97M-V on a cluster": 2.08}, {"member": "H₂O", "r²SCAN+rVV10": 1.82, "HSE06-D3(BJ)": 1.9, "rev-vdW-DF2": 1.72, "RPBE": 1.71, "ωB97M-V on a cluster": 2.03}], "agreement": {"margin": 0.03, "all methods but RPBE and ωB97M-V on a cluster": {"on_each_member's_sign": {"agree": 3, "disagree": 0}, "on_each_pair's_order": {"agree": 2, "disagree": 1}}, "all methods": {"on_each_member's_sign": {"agree": 3, "disagree": 0}, "on_each_pair's_order": {"agree": 1, "disagree": 2}}, "HSE06-D3(BJ) against r²SCAN+rVV10": {"on_each_member's_sign": {"agree": 3, "disagree": 0}, "on_each_pair's_order": {"agree": 2, "disagree": 1}, "mean_difference": 0.163, "mean_absolute_difference_as_percent_of_the_mean_size": 9.6, "mean_absolute_difference_in_changes_between_members_as_percent_of_their_mean_size": 55.2}, "rev-vdW-DF2 against r²SCAN+rVV10": {"on_each_member's_sign": {"agree": 3, "disagree": 0}, "on_each_pair's_order": {"agree": 2, "disagree": 0, "too_close_to_tell": 1}, "mean_difference": -0.0533, "mean_absolute_difference_as_percent_of_the_mean_size": 3.1, "mean_absolute_difference_in_changes_between_members_as_percent_of_their_mean_size": 24.1}, "RPBE against r²SCAN+rVV10": {"on_each_member's_sign": {"agree": 3, "disagree": 0}, "on_each_pair's_order": {"agree": 1, "disagree": 2}, "mean_difference": 0.11, "mean_absolute_difference_as_percent_of_the_mean_size": 10.7, "mean_absolute_difference_in_changes_between_members_as_percent_of_their_mean_size": 134.5}, "ωB97M-V on a cluster against r²SCAN+rVV10": {"on_each_member's_sign": {"agree": 3, "disagree": 0}, "on_each_pair's_order": {"agree": 2, "disagree": 1}, "mean_difference": 0.29, "mean_absolute_difference_as_percent_of_the_mean_size": 17.0, "mean_absolute_difference_in_changes_between_members_as_percent_of_their_mean_size": 48.3}}}, {"quantity": "the largest rise on the whole way from the reactants to the products, any desorption included, in eV", "methods_and_checks": ["Plane-wave PAW DFT on slabs in VASP 6.6.1, with no zero-point terms. A learned potential proposed the structures, r²SCAN+rVV10 converged them, and any other method is a single point on those. Where 17 saddles from the same search were set against experiments, mostly for small molecules on silicon and metals, r²SCAN+rVV10's energy from the gas was off by 0.38 eV on average (70% of their mean size), and too low in 16. Against seven measured activation energies of eliminations from silanes, halodisilanes and germanes in the gas, r²SCAN+rVV10 with zero-point terms was off by 0.18 eV on average (8%), and missed our mark on the changes between like reactions (0.28 eV off, or about 100% of their mean size). On those molecules ωB97M-V (7%) and CCSD(T) (5%) met our marks. The highest step of one atom's removal didn't predict the measured activation energies of eight whole etches of Si and SiO₂, and missed our mark. Three of those, all by halogens or their atoms, had a stage for which no path to a stable product was found, and the other five were off by 0.8 eV on average (about 80%). These checks, and any counts of repeated searches, are from calculations in our DFT code, another code. The quickest 26 of 28 steps that were searched afresh in both codes had the same sort of outcome, though in one a search found only a part of the path. Their r²SCAN+rVV10 barriers and other energies differed by a mean 0.018 eV (under 2%), and by at most 0.05 eV but for two reaction energies (0.13 and 0.28 eV), whose searches probably found different products. The other 2 weren't compared. RPBE has no dispersion term, so can put a state that dispersion binds, as it does a large adsorbed molecule, far too high. The methods' agreement is therefore also counted without it. A value “on a cluster” is a hybrid's on the slab, corrected to the named method on a cluster that is cut from it, and so isn't independent of that hybrid's."], "members": [{"member": "HCl", "r²SCAN+rVV10": 1.53, "HSE06-D3(BJ)": 1.7, "rev-vdW-DF2": 1.5, "RPBE": 1.81, "ωB97M-V on a cluster": 1.88}, {"member": "HF", "r²SCAN+rVV10": 1.77, "HSE06-D3(BJ)": 2.01, "rev-vdW-DF2": 1.74, "RPBE": 1.93, "ωB97M-V on a cluster": 2.08}, {"member": "H₂O", "r²SCAN+rVV10": 1.82, "HSE06-D3(BJ)": 1.9, "rev-vdW-DF2": 1.72, "RPBE": 1.81, "ωB97M-V on a cluster": 2.03}], "agreement": {"margin": 0.03, "all methods but RPBE and ωB97M-V on a cluster": {"on_each_member's_sign": {"agree": 3, "disagree": 0}, "on_each_pair's_order": {"agree": 2, "disagree": 1}}, "all methods": {"on_each_member's_sign": {"agree": 3, "disagree": 0}, "on_each_pair's_order": {"agree": 1, "disagree": 1, "too_close_to_tell": 1}}, "HSE06-D3(BJ) against r²SCAN+rVV10": {"on_each_member's_sign": {"agree": 3, "disagree": 0}, "on_each_pair's_order": {"agree": 2, "disagree": 1}, "mean_difference": 0.163, "mean_absolute_difference_as_percent_of_the_mean_size": 9.6, "mean_absolute_difference_in_changes_between_members_as_percent_of_their_mean_size": 55.2}, "rev-vdW-DF2 against r²SCAN+rVV10": {"on_each_member's_sign": {"agree": 3, "disagree": 0}, "on_each_pair's_order": {"agree": 2, "disagree": 0, "too_close_to_tell": 1}, "mean_difference": -0.0533, "mean_absolute_difference_as_percent_of_the_mean_size": 3.1, "mean_absolute_difference_in_changes_between_members_as_percent_of_their_mean_size": 24.1}, "RPBE against r²SCAN+rVV10": {"on_each_member's_sign": {"agree": 3, "disagree": 0}, "on_each_pair's_order": {"agree": 1, "disagree": 1, "too_close_to_tell": 1}, "mean_difference": 0.143, "mean_absolute_difference_as_percent_of_the_mean_size": 8.8, "mean_absolute_difference_in_changes_between_members_as_percent_of_their_mean_size": 100.0}, "ωB97M-V on a cluster against r²SCAN+rVV10": {"on_each_member's_sign": {"agree": 3, "disagree": 0}, "on_each_pair's_order": {"agree": 2, "disagree": 1}, "mean_difference": 0.29, "mean_absolute_difference_as_percent_of_the_mean_size": 17.0, "mean_absolute_difference_in_changes_between_members_as_percent_of_their_mean_size": 48.3}}}, {"quantity": "the saddle's energy from the gas, in eV", "methods_and_checks": ["Plane-wave PAW DFT on slabs in VASP 6.6.1, with no zero-point terms. A learned potential proposed the structures, r²SCAN+rVV10 converged them, and any other method is a single point on those. Where 17 saddles from the same search were set against experiments, mostly for small molecules on silicon and metals, r²SCAN+rVV10's energy from the gas was off by 0.38 eV on average (70% of their mean size), and too low in 16. Against seven measured activation energies of eliminations from silanes, halodisilanes and germanes in the gas, r²SCAN+rVV10 with zero-point terms was off by 0.18 eV on average (8%), and missed our mark on the changes between like reactions (0.28 eV off, or about 100% of their mean size). On those molecules ωB97M-V (7%) and CCSD(T) (5%) met our marks. The highest step of one atom's removal didn't predict the measured activation energies of eight whole etches of Si and SiO₂, and missed our mark. Three of those, all by halogens or their atoms, had a stage for which no path to a stable product was found, and the other five were off by 0.8 eV on average (about 80%). These checks, and any counts of repeated searches, are from calculations in our DFT code, another code. The quickest 26 of 28 steps that were searched afresh in both codes had the same sort of outcome, though in one a search found only a part of the path. Their r²SCAN+rVV10 barriers and other energies differed by a mean 0.018 eV (under 2%), and by at most 0.05 eV but for two reaction energies (0.13 and 0.28 eV), whose searches probably found different products. The other 2 weren't compared. RPBE has no dispersion term, so can put a state that dispersion binds, as it does a large adsorbed molecule, far too high. The methods' agreement is therefore also counted without it. A value “on a cluster” is a hybrid's on the slab, corrected to the named method on a cluster that is cut from it, and so isn't independent of that hybrid's."], "members": [{"member": "HCl", "r²SCAN+rVV10": 1.25, "HSE06-D3(BJ)": 1.41, "rev-vdW-DF2": 1.24, "RPBE": 1.78, "ωB97M-V on a cluster": 1.61}, {"member": "HF", "r²SCAN+rVV10": 1.39, "HSE06-D3(BJ)": 1.67, "rev-vdW-DF2": 1.4, "RPBE": 1.79, "ωB97M-V on a cluster": 1.74}, {"member": "H₂O", "r²SCAN+rVV10": 1.48, "HSE06-D3(BJ)": 1.64, "rev-vdW-DF2": 1.46, "RPBE": 1.81, "ωB97M-V on a cluster": 1.74}], "agreement": {"margin": 0.03, "all methods but RPBE and ωB97M-V on a cluster": {"on_each_member's_sign": {"agree": 3, "disagree": 0}, "on_each_pair's_order": {"agree": 2, "disagree": 0, "too_close_to_tell": 1}}, "all methods": {"on_each_member's_sign": {"agree": 3, "disagree": 0}, "on_each_pair's_order": {"agree": 0, "disagree": 0, "too_close_to_tell": 3}}, "HSE06-D3(BJ) against r²SCAN+rVV10": {"on_each_member's_sign": {"agree": 3, "disagree": 0}, "on_each_pair's_order": {"agree": 2, "disagree": 0, "too_close_to_tell": 1}, "mean_difference": 0.2, "mean_absolute_difference_as_percent_of_the_mean_size": 14.6, "mean_absolute_difference_in_changes_between_members_as_percent_of_their_mean_size": 52.2}, "rev-vdW-DF2 against r²SCAN+rVV10": {"on_each_member's_sign": {"agree": 3, "disagree": 0}, "on_each_pair's_order": {"agree": 3, "disagree": 0}, "mean_difference": -0.00667, "mean_absolute_difference_as_percent_of_the_mean_size": 1.0, "mean_absolute_difference_in_changes_between_members_as_percent_of_their_mean_size": 13.0}, "RPBE against r²SCAN+rVV10": {"on_each_member's_sign": {"agree": 3, "disagree": 0}, "on_each_pair's_order": {"agree": 0, "disagree": 0, "too_close_to_tell": 3}, "mean_difference": 0.42, "mean_absolute_difference_as_percent_of_the_mean_size": 30.6, "mean_absolute_difference_in_changes_between_members_as_percent_of_their_mean_size": 87.0}, "ωB97M-V on a cluster against r²SCAN+rVV10": {"on_each_member's_sign": {"agree": 3, "disagree": 0}, "on_each_pair's_order": {"agree": 2, "disagree": 0, "too_close_to_tell": 1}, "mean_difference": 0.323, "mean_absolute_difference_as_percent_of_the_mean_size": 23.5, "mean_absolute_difference_in_changes_between_members_as_percent_of_their_mean_size": 43.5}}}, {"quantity": "the adsorption energy, in eV", "methods_and_checks": ["Plane-wave PAW DFT on slabs in VASP 6.6.1, with no zero-point terms. A learned potential proposed the structures, r²SCAN+rVV10 converged them, and any other method is a single point on those. Where 17 saddles from the same search were set against experiments, mostly for small molecules on silicon and metals, r²SCAN+rVV10's energy from the gas was off by 0.38 eV on average (70% of their mean size), and too low in 16. Against seven measured activation energies of eliminations from silanes, halodisilanes and germanes in the gas, r²SCAN+rVV10 with zero-point terms was off by 0.18 eV on average (8%), and missed our mark on the changes between like reactions (0.28 eV off, or about 100% of their mean size). On those molecules ωB97M-V (7%) and CCSD(T) (5%) met our marks. The highest step of one atom's removal didn't predict the measured activation energies of eight whole etches of Si and SiO₂, and missed our mark. Three of those, all by halogens or their atoms, had a stage for which no path to a stable product was found, and the other five were off by 0.8 eV on average (about 80%). These checks, and any counts of repeated searches, are from calculations in our DFT code, another code. The quickest 26 of 28 steps that were searched afresh in both codes had the same sort of outcome, though in one a search found only a part of the path. Their r²SCAN+rVV10 barriers and other energies differed by a mean 0.018 eV (under 2%), and by at most 0.05 eV but for two reaction energies (0.13 and 0.28 eV), whose searches probably found different products. The other 2 weren't compared. RPBE has no dispersion term, so can put a state that dispersion binds, as it does a large adsorbed molecule, far too high. The methods' agreement is therefore also counted without it. A value “on a cluster” is a hybrid's on the slab, corrected to the named method on a cluster that is cut from it, and so isn't independent of that hybrid's."], "members": [{"member": "HCl", "r²SCAN+rVV10": -0.27, "HSE06-D3(BJ)": -0.29, "rev-vdW-DF2": -0.26, "RPBE": -0.03, "ωB97M-V on a cluster": -0.26}, {"member": "HF", "r²SCAN+rVV10": -0.38, "HSE06-D3(BJ)": -0.34, "rev-vdW-DF2": -0.34, "RPBE": -0.14, "ωB97M-V on a cluster": -0.33}, {"member": "H₂O", "r²SCAN+rVV10": -0.34, "HSE06-D3(BJ)": -0.26, "rev-vdW-DF2": -0.26, "RPBE": 0.1, "ωB97M-V on a cluster": -0.3}], "agreement": {"margin": 0.03, "all methods but RPBE and ωB97M-V on a cluster": {"on_each_member's_sign": {"agree": 3, "disagree": 0}, "on_each_pair's_order": {"agree": 2, "disagree": 0, "too_close_to_tell": 1}}, "all methods": {"on_each_member's_sign": {"agree": 1, "disagree": 1, "too_close_to_tell": 1}, "on_each_pair's_order": {"agree": 1, "disagree": 1, "too_close_to_tell": 1}}, "HSE06-D3(BJ) against r²SCAN+rVV10": {"on_each_member's_sign": {"agree": 3, "disagree": 0}, "on_each_pair's_order": {"agree": 2, "disagree": 0, "too_close_to_tell": 1}, "mean_difference": 0.0333, "mean_absolute_difference_as_percent_of_the_mean_size": 14.1, "mean_absolute_difference_in_changes_between_members_as_percent_of_their_mean_size": 90.9}, "rev-vdW-DF2 against r²SCAN+rVV10": {"on_each_member's_sign": {"agree": 3, "disagree": 0}, "on_each_pair's_order": {"agree": 2, "disagree": 0, "too_close_to_tell": 1}, "mean_difference": 0.0433, "mean_absolute_difference_as_percent_of_the_mean_size": 13.1, "mean_absolute_difference_in_changes_between_members_as_percent_of_their_mean_size": 63.6}, "RPBE against r²SCAN+rVV10": {"on_each_member's_sign": {"agree": 1, "disagree": 1, "too_close_to_tell": 1}, "on_each_pair's_order": {"agree": 2, "disagree": 1}, "mean_difference": 0.307, "mean_absolute_difference_as_percent_of_the_mean_size": 92.9, "mean_absolute_difference_in_changes_between_members_as_percent_of_their_mean_size": 181.8}, "ωB97M-V on a cluster against r²SCAN+rVV10": {"on_each_member's_sign": {"agree": 3, "disagree": 0}, "on_each_pair's_order": {"agree": 2, "disagree": 0, "too_close_to_tell": 1}, "mean_difference": 0.0333, "mean_absolute_difference_as_percent_of_the_mean_size": 10.1, "mean_absolute_difference_in_changes_between_members_as_percent_of_their_mean_size": 36.4}}}, {"quantity": "the reaction energy, in eV", "methods_and_checks": ["Plane-wave PAW DFT on slabs in VASP 6.6.1, with no zero-point terms. A learned potential proposed the structures, r²SCAN+rVV10 converged them, and any other method is a single point on those. Where 17 saddles from the same search were set against experiments, mostly for small molecules on silicon and metals, r²SCAN+rVV10's energy from the gas was off by 0.38 eV on average (70% of their mean size), and too low in 16. Against seven measured activation energies of eliminations from silanes, halodisilanes and germanes in the gas, r²SCAN+rVV10 with zero-point terms was off by 0.18 eV on average (8%), and missed our mark on the changes between like reactions (0.28 eV off, or about 100% of their mean size). On those molecules ωB97M-V (7%) and CCSD(T) (5%) met our marks. The highest step of one atom's removal didn't predict the measured activation energies of eight whole etches of Si and SiO₂, and missed our mark. Three of those, all by halogens or their atoms, had a stage for which no path to a stable product was found, and the other five were off by 0.8 eV on average (about 80%). These checks, and any counts of repeated searches, are from calculations in our DFT code, another code. The quickest 26 of 28 steps that were searched afresh in both codes had the same sort of outcome, though in one a search found only a part of the path. Their r²SCAN+rVV10 barriers and other energies differed by a mean 0.018 eV (under 2%), and by at most 0.05 eV but for two reaction energies (0.13 and 0.28 eV), whose searches probably found different products. The other 2 weren't compared. RPBE has no dispersion term, so can put a state that dispersion binds, as it does a large adsorbed molecule, far too high. The methods' agreement is therefore also counted without it. A value “on a cluster” is a hybrid's on the slab, corrected to the named method on a cluster that is cut from it, and so isn't independent of that hybrid's."], "members": [{"member": "HCl", "r²SCAN+rVV10": -0.01, "HSE06-D3(BJ)": 0.12, "rev-vdW-DF2": 0.07, "RPBE": -0.2, "ωB97M-V on a cluster": 0.04}, {"member": "HF", "r²SCAN+rVV10": 0.08, "HSE06-D3(BJ)": 0.24, "rev-vdW-DF2": 0.16, "RPBE": -0.12, "ωB97M-V on a cluster": 0.1}, {"member": "H₂O", "r²SCAN+rVV10": 0.3, "HSE06-D3(BJ)": 0.45, "rev-vdW-DF2": 0.36, "RPBE": 0.11, "ωB97M-V on a cluster": 0.32}], "agreement": {"margin": 0.03, "all methods but RPBE and ωB97M-V on a cluster": {"on_each_member's_sign": {"agree": 2, "disagree": 0, "too_close_to_tell": 1}, "on_each_pair's_order": {"agree": 3, "disagree": 0}}, "all methods": {"on_each_member's_sign": {"agree": 1, "disagree": 2}, "on_each_pair's_order": {"agree": 3, "disagree": 0}}, "HSE06-D3(BJ) against r²SCAN+rVV10": {"on_each_member's_sign": {"agree": 2, "disagree": 0, "too_close_to_tell": 1}, "on_each_pair's_order": {"agree": 3, "disagree": 0}, "mean_difference": 0.147, "mean_absolute_difference_as_percent_of_the_mean_size": 112.8, "mean_absolute_difference_in_changes_between_members_as_percent_of_their_mean_size": 9.7}, "rev-vdW-DF2 against r²SCAN+rVV10": {"on_each_member's_sign": {"agree": 2, "disagree": 0, "too_close_to_tell": 1}, "on_each_pair's_order": {"agree": 3, "disagree": 0}, "mean_difference": 0.0733, "mean_absolute_difference_as_percent_of_the_mean_size": 56.4, "mean_absolute_difference_in_changes_between_members_as_percent_of_their_mean_size": 6.5}, "RPBE against r²SCAN+rVV10": {"on_each_member's_sign": {"agree": 1, "disagree": 1, "too_close_to_tell": 1}, "on_each_pair's_order": {"agree": 3, "disagree": 0}, "mean_difference": -0.193, "mean_absolute_difference_as_percent_of_the_mean_size": 148.7, "mean_absolute_difference_in_changes_between_members_as_percent_of_their_mean_size": 3.2}, "ωB97M-V on a cluster against r²SCAN+rVV10": {"on_each_member's_sign": {"agree": 2, "disagree": 0, "too_close_to_tell": 1}, "on_each_pair's_order": {"agree": 3, "disagree": 0}, "mean_difference": 0.03, "mean_absolute_difference_as_percent_of_the_mean_size": 23.1, "mean_absolute_difference_in_changes_between_members_as_percent_of_their_mean_size": 9.7}}}]}